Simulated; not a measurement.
{"formula": "Ba2ZnBi2", "space_group": "Ibam", "property": "band gap under pressure", "method": {"name": "r²SCAN+rVV10, from cells of slightly less and more volume with the shape and atoms relaxed, at 0 K", "program": "dft", "known_error": "In our tests of r²SCAN on nine mostly stiff crystals without moments, the gap's dE/d ln V was on average 1.0 eV from the measured one and its dE/dP 7 meV per GPa, though a soft crystal's error per GPa can be many times that."}, "notes": ["The remaining notes are on the crystal's structure and ground state.", "Without spin–orbit coupling, the gap in r²SCAN+rVV10 of a compound of Pb, Bi or Po can be far wider than the real one, as it is in PbTe and Bi₂Te₃.", "With spin–orbit coupling a gap in r²SCAN+rVV10 is usually too narrow, so it needn't be nearer the real one than the gap without."], "caution": "Some of these results are doubtful; see the notes after them.", "structure": {"cell": {"a": 7.299, "b": 14.372, "c": 7.096}, "sites": [["Ba", "8j", 0.207, 0.3647, 0], ["Zn", "4a", 0, 0, 0.25], ["Bi", "8j", 0.2088, 0.1129, 0]], "relaxed_in": "r²SCAN+rVV10", "starting_structure": "a measured one from the Crystallography Open Database"}, "values": {"gap_slope_with_pressure_meV_per_GPa": -26.2, "gap_slope_with_log_volume_eV": 0.86, "least_direct_gap_slope_with_log_volume_eV": 1.09, "hydrostatic_bulk_modulus_GPa": 32.9}, "ground_state": {"method": "r²SCAN+rVV10", "program": "dft", "energy_above_hull_meV_per_atom": 0, "band_gap_eV": 0.36, "band_gap_with_spin_orbit_eV": 0.0, "magnetic_order": "none"}, "notes_on_the_results": {"notes": ["With 1% less and more volume (steps of 0.01 in ln V), and the shape and atoms relaxed, the pressure changes by +0.34 and −0.32 GPa, which is a bulk modulus of 32.9 GPa. Each 1% of volume changes a by 0.34%, b by 0.33% and c by 0.33%.", "The r²SCAN+rVV10 gap changes by −9 meV when squeezed and by +8 meV when stretched, so dE/d ln V is 0.86 eV and dE/dP is −26.2 meV per GPa.", "The least direct gap changes by −11 meV when squeezed and by +11 meV when stretched, so its dE/d ln V is 1.09 eV and its dE/dP is −33.2 meV per GPa.", "A slope of under 1 eV in the volume is within the method's error, so even its sign is unsure.", "Spin–orbit coupling closes the gap in r²SCAN+rVV10, so these values, which leave it out, may be far off."]}, "run_times": {"this_property": ["r²SCAN+rVV10 relaxation in a fixed cell, 6 runs (10 atoms, 120 k-points): from 7 s (1 step) to 14 s (3 steps) on 16 vCPUs (AMD EPYC), summing to 65 s.", "r²SCAN+rVV10 single point with band energies (10 atoms, 72 k-points, bands at 25 k-points): 16 s on 4 vCPUs (AMD EPYC).", "r²SCAN+rVV10 single point with band energies, 2 runs (10 atoms, 72 k-points, bands at 25 k-points): 6 to 7 s each on 16 vCPUs (AMD EPYC).", "Together these used 22 vCPU-minutes."]}}